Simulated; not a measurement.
{"formula": "Ba2PdGe6", "space_group": "P-3m1", "property": "relaxed structure and formation energy", "method": {"name": "r²SCAN", "program": "dft", "known_error": "On alloys and other crystals with few anions or none in our tests, it missed measured formation enthalpies by 0.05 eV per atom and volumes by 1.5% on average. Its competing phases and elements may have used any of our builds. Put on one zero, their energies agreed within 0.13 meV per atom in nine of ten, but about one magnetic run in fifty ended in another state."}, "notes": ["A learned potential took the relaxation's first steps, and DFT finished it. No distortion of lower symmetry was looked for, except any that an order of spins or orbitals brings, so the crystal may be unstable against one.", "The hull is built from a list of measured and predicted phases of these elements, in the same method. Most of those were relaxed by a learned potential and then loosely by DFT, which in a few left the potential's cell as it was.", "In our tests the cohesive energies of 22 transition metals missed by 0.4 eV per atom on average, and a compound carries its elements' errors in proportion.", "The states at the Fermi level are averaged over about 0.1 eV.", "The formation energy is relative to bcc Ba, fcc Pd (ferromagnetic in r²SCAN, unlike the real metal; the moments lower that metal by about 10 meV per Pd atom) and diamond Ge.", "Our list of phases has no other structure of this formula, so none was compared."], "values": {"formation_energy_eV_per_atom": -0.466, "energy_above_hull_meV_per_atom": 69, "cohesive_energy_eV_per_atom": 3.96, "band_gap_eV": 0.0, "states_at_fermi_level_per_eV_per_atom": 0.26, "unenhanced_sommerfeld_coefficient_mJ_per_K2_per_mol_of_atoms": 0.61, "density_g_per_cm3": 6.2, "volume_Å3_per_atom": 24.29, "magnetic_order": "none", "dimensions_of_bonding": 3, "is_polar": false, "nearest_neighbours_Å": {"Pd–Ge": 2.56, "Ba–Ge": 3.48}, "neighbours": {"Ba": "12 Ge (6 at 3.48, 3 at 3.50 and 3 at 3.53 Å)", "Pd": "6 Ge at 2.56 Å", "Ge": "1 Pd at 2.56 Å, 4 Ge (2 at 2.57 and 2 at 3.04 Å) and 4 Ba (2 at 3.48, 1 at 3.50 and 1 at 3.53 Å)"}, "shortest_distances_of_other_pairs_Å": {"Ba–Pd": 3.99}, "lowest_mixture_of_other_formulas": [{"formula": "BaPdGe3", "space_group": "I4mm", "share_of_atoms": 0.556, "formation_energy_eV_per_atom": -0.585, "structure_is_from": "the Materials Project"}, {"formula": "BaGe2", "space_group": "Pnma", "share_of_atoms": 0.333, "formation_energy_eV_per_atom": -0.631, "structure_is_from": "the Materials Project"}, {"formula": "Ge", "share_of_atoms": 0.111}], "energy_above_that_mixture_meV_per_atom": 69}, "structure": {"cell": {"a": 6.71, "c": 5.606}, "sites": [["Ba", "2d", "1/3", "2/3", 0.1705], ["Pd", "1a", 0, 0, 0], ["Ge", "6i", 0.1512, 0.8488, 0.6671]], "relaxed_in": "r²SCAN", "before_relaxation": {"source": "a calculated one from the Alexandria database", "space_group": "P-3m1", "cell": {"a": 6.645, "c": 5.71}, "sites": [["Ba", "2d", "1/3", "2/3", 0.1657], ["Pd", "1a", 0, 0, 0], ["Ge", "6i", 0.1556, 0.8444, 0.6674]]}}, "notes_on_the_results": {"notes": ["No moments survive from a start with parallel spins.", "Its electrons could fill whole bands, but these overlap the next by at least 1.37 eV."]}, "run_times": {"relaxation_and_ground_state": ["The learned potential PET-MAD, first guess at the structure, which DFT may not use (9 atoms): 11 s on 4 vCPUs (AMD EPYC).", "r²SCAN single point, 4 runs (9 atoms): from 8 s (189 k-points, light settings) to 30 s (486 k-points) on 4 vCPUs (Intel Xeon), summing to 67 s.", "r²SCAN relaxation (9 atoms, 180 k-points, 6 steps): 12 s on 16 vCPUs (Intel Xeon).", "r²SCAN single point with band energies (9 atoms, 243 k-points, bands at 142 k-points): 8 s on 16 vCPUs (AMD EPYC).", "Together these used 11 vCPU-minutes."]}}